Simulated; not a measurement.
{"formula": "AgAl5Se8", "space_group": "P-42m", "property": "relaxed structure and formation energy", "method": {"name": "r²SCAN+rVV10", "program": "dft", "known_error": "On compounds with a large volume per atom in our tests, it missed measured formation enthalpies by 0.06 eV per atom and volumes by 1.7% on average. Its competing phases and elements may have used any of our builds. Put on one zero, their energies agreed within 0.13 meV per atom in nine of ten, but about one magnetic run in fifty ended in another state."}, "notes": ["A learned potential took the relaxation's first steps, and DFT finished it. No distortion of lower symmetry was looked for, except any that an order of spins or orbitals brings, so the crystal may be unstable against one.", "The hull is built from a list of measured and predicted phases of these elements, in the same method. Most of those were relaxed by a learned potential and then loosely by DFT, which in a few left the potential's cell as it was.", "In our tests the cohesive energies of 22 transition metals missed by 0.4 eV per atom on average, and a compound carries its elements' errors in proportion.", "A label such as Al1 counts that element's sites, in the structure's order.", "The formation energy is relative to fcc Ag, fcc Al and trigonal Se.", "r²SCAN+rVV10 puts Cu's and Ag's filled d levels too high, so such a compound's gap is typically 0.6 to 1.1 eV too narrow, and can close."], "values": {"formation_energy_eV_per_atom": -0.901, "energy_above_hull_meV_per_atom": 14, "cohesive_energy_eV_per_atom": 4.01, "band_gap_eV": 1.79, "gap_is_direct": false, "least_direct_gap_eV": 2.09, "density_g_per_cm3": 4.24, "volume_Å3_per_atom": 24.49, "magnetic_order": "none", "dimensions_of_bonding": 3, "is_polar": false, "nearest_neighbours_Å": {"Al–Se": 2.36, "Ag–Se": 2.62}, "neighbours": {"Ag": "4 Se at 2.62 Å [AgSe₄ tetrahedron, angles 104 to 112°]", "Al1": "4 Se at 2.41 Å [AlSe₄ tetrahedron, angles 107 to 115°]", "Al2": "4 Se (2 at 2.36 and 2 at 2.46 Å) [AlSe₄ tetrahedron, angles 103 to 112°]", "Se1": "3 Al (1 at 2.41 and 2 at 2.46 Å)", "Se2": "2 Al at 2.36 Å (109° apart) and 1 Ag at 2.62 Å"}, "shortest_distances_of_other_pairs_Å": {"Al–Al": 3.85}, "lowest_mixture_of_other_formulas": [{"formula": "Al2Se3", "space_group": "Pnma", "share_of_atoms": 0.714, "formation_energy_eV_per_atom": -0.996, "structure_is_by_analogy": true}, {"formula": "AgAlSe2", "space_group": "I-42d", "share_of_atoms": 0.286, "formation_energy_eV_per_atom": -0.712, "structure_is_from": "the Materials Project"}], "energy_above_that_mixture_meV_per_atom": 14}, "structure": {"cell": {"a": 5.447, "c": 11.552}, "sites": [["Ag", "1a", 0, 0, 0], ["Al", "1b", 0.5, 0.5, 0.5], ["Al", "4m", 0, 0.5, 0.2562], ["Se", "4n", 0.2362, 0.2362, 0.3885], ["Se", "4n", 0.2689, 0.2689, 0.8611]], "relaxed_in": "r²SCAN+rVV10", "before_relaxation": {"source": "a calculated one, made by putting other elements into a structure from the Materials Project or the Crystallography Open Database and relaxing it with the learned potential PET-OMat", "space_group": "P-42m", "cell": {"a": 5.512, "c": 11.839}, "sites": [["Ag", "1a", 0, 0, 0], ["Al", "1b", 0.5, 0.5, 0.5], ["Al", "4m", 0, 0.5, 0.2591], ["Se", "4n", 0.237, 0.237, 0.3894], ["Se", "4n", 0.2646, 0.2646, 0.8569]]}}, "notes_on_the_results": {"notes": ["Through its 4 Se, Ag shares corners with 8 Al. Through its 4 Se, Al1 shares corners with 8 Al (Al–Se–Al 107°). Through its 4 Se, Al2 shares corners with 2 Ag and 6 Al (Al–Se–Al 103 to 109°).", "The Al₂Se₃ in the mixture lies 5 meV per atom below a measured form, which is in space group Cc (COD 2310488).", "Another structure of this formula, one built by analogy with a form of AgIn₅Se₈, in space group C2, lies 3 meV per atom below the crystal, which counts as a tie, and has nearly the same volume.", "The relaxed crystal is itself among the listed phases, one built by analogy with a form of AgIn₅Se₈.", "No moments survive from a start with parallel spins.", "The band gap is indirect, from A to Γ. The least direct gap lies at Γ."]}, "run_times": {"relaxation_and_ground_state": ["The learned potential PET-MAD, first guess at the structure, which DFT may not use (14 atoms): 12 s on 4 vCPUs (Intel Xeon).", "r²SCAN+rVV10 single point, 2 runs (14 atoms): 24 s (32 k-points, spin-polarised) and 26 s (128 k-points) on 4 vCPUs (AMD EPYC).", "r²SCAN+rVV10 relaxation (14 atoms, 32 k-points, 5 steps): 30 s on 4 vCPUs (AMD EPYC).", "r²SCAN+rVV10 single point with band energies, 2 runs (14 atoms, 32 k-points): 23 s (bands at 12 k-points) and 24 s (bands at 26 k-points) on 4 vCPUs (AMD EPYC).", "Together these used 9.3 vCPU-minutes."]}}